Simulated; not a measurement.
{"formula": "(C4H8N10)Cl2·2H2O", "space_group": "P-1", "property": "refractive index and optical absorption", "method": {"name": "r²SCAN+rVV10 by independent particles, moved to HSE06's gap, without excitons, local fields, phonons or spin–orbit coupling", "program": "dft", "known_error": "In our tests on three crystals of molecules or rare-gas atoms the refractive index was 6 to 9% too high, partly because their relaxed cells are denser than the measured ones."}, "notes": ["Local fields, which are strong in a molecule or a molecular ion, would lower the index most along its bonds, and can halve the birefringence, though they hardly changed a carbonate's.", "The onsets rest on HSE06's gap, which is too narrow in such crystals, and leave out excitons, which lower a real edge and so take back much of that error, or reverse it. In our two tests, that gap lay 0.3 and 0.4 eV above the measured edge of absorption.", "Coordinates of k are in the reciprocal axes of the conventional cell.", "The remaining notes are on the crystal's structure and ground state.", "In a crystal of molecules, the gap in r²SCAN+rVV10 was typically 35 to 45% narrower than by G₀W₀ in our tests."], "values": {"refractive_index_at_long_wavelengths": 1.76, "electronic_permittivity": 3.09, "refractive_index_at_589_nm": 1.82, "refractive_index_at_589_nm_by_polarisation": {"at 33° from b": 1.53, "at 37° from a": 1.82, "at 25° from c": 2.06}, "birefringence_at_long_wavelengths": 0.436, "birefringence_at_589_nm": 0.537, "abbe_number": 14, "onset_of_direct_absorption_at_1_per_μm_eV": 3.44, "onset_above_band_gap_eV": 0.07, "onset_of_direct_absorption_at_10_per_μm_eV": 3.44, "direct_absorption_at_589_nm_per_μm": 0, "efficiency_of_an_ideal_solar_cell_0.5_μm_thick_by_direct_absorption_percent": 1.5}, "structure": {"cell": {"a": 5.118, "b": 7.293, "c": 8.325, "alpha": 108.86, "beta": 97.51, "gamma": 93.68}, "sites": [["C", "2i", 0.0184, 0.3233, 0.1395], ["C", "2i", 0.3216, 0.5633, 0.3098], ["H", "2i", 0.0332, 0.9114, 0.3181], ["H", "2i", 0.2016, 0.3057, 0.9209], ["H", "2i", 0.2403, 0.8885, 0.0434], ["H", "2i", 0.2702, 0.1018, 0.6801], ["H", "2i", 0.3107, 0.8252, 0.8316], ["H", "2i", 0.4225, 0.677, 0.4249], ["O", "2i", 0.1252, 0.1818, 0.707], ["N", "2i", 0.0511, 0.5596, 0.5714], ["N", "2i", 0.0923, 0.448, 0.3051], ["N", "2i", 0.1877, 0.8092, 0.915], ["N", "2i", 0.2004, 0.3685, 0.0532], ["N", "2i", 0.3874, 0.5173, 0.1585], ["Cl", "2i", 0.3981, 0.0706, 0.3018]], "relaxed_in": "r²SCAN+rVV10", "starting_structure": "a measured one from the Crystallography Open Database"}, "ground_state": {"method": "r²SCAN+rVV10", "program": "dft", "energy_above_hull_meV_per_atom": 252, "magnetic_order": "none"}, "notes_on_the_results": {"notes": ["Every transition is moved up by 0.96 eV, which makes the least direct gap 3.44 eV, as in HSE06. The band gap in HSE06 is 3.37 eV, and without phonons nothing is absorbed between the two.", "The transition across r²SCAN+rVV10's least direct gap, at a point near k = (0.05, 0.3, −0.18), is weak: its Kane energy 2|p|²/m is 0.75 eV, as a mean over polarisations. No transition at that point up to 3.0 eV higher has a mean Kane energy of 1 eV. But absorption is strong just above that gap, so the transition across the least direct gap doesn't describe the edge.", "Some polarisation reaches 1 per μm at 3.44 eV, and at 4.03 eV all of them do, a spread of 0.59 eV. The first polarisation lies nearly perpendicular to the ab plane and the last at 7° from b, 88° apart.", "Up to 10 eV, the mean ε₂, smoothed by 0.1 eV, has peaks of 3.4 at 3.6 eV, 2.1 at 5.2 eV, 2.4 at 7.3 eV and 1.6 at 8.0 eV."]}, "run_times": {"this_property": ["HSE06 single point with band energies (30 atoms, 45 k-points, bands at 9 k-points): 24 s on 16 vCPUs (AMD EPYC).", "r²SCAN+rVV10 single point with independent-particle optics (30 atoms, 60 k-points, 30-point k-mesh for the optics, 124 bands, k·p interpolation between the k-points): 20 s on 16 vCPUs (AMD EPYC).", "r²SCAN+rVV10 single point with independent-particle optics (30 atoms, 60 k-points, 1 k-point for the optics, 39 empty bands): 16 s on 16 vCPUs (AMD EPYC).", "Together these used 16 vCPU-minutes."]}}